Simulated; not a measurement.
{"formula": "NbMnRuSn", "space_group": "F-43m", "property": "magnetic ground state among collinear orders", "method": {"name": "r²SCAN", "program": "dft", "known_error": "On metals of V to Ni other than oxides and halides in our tests, it told rightly whether a magnet has a net moment or is an antiferromagnet in 82 of 96, made strong magnets' net moments 14% too large on average, and gave moments to 13 of 22 that have no magnetic order. Its competing phases and elements may have used any of our builds. Put on one zero, their energies agreed within 0.13 meV per atom in nine of ten, but about one magnetic run in fifty ended in another state."}, "notes": ["The moments are spins alone, and a site's is that within a sphere whose radius is about 0.4 of its atom's shortest bond.", "The values with spin–orbit coupling rest on a further run, with no atom moved and the spins started along c. All the others leave it out.", "Plain r²SCAN's moments in the antiferromagnetic metals that we tested were about right where the measured ones are large, but 1 to 2 μB too high where those are about 2 μB or less. Plain r²SCAN also gives moments, small or large, to many metals that have no magnetic order."], "caution": "Some of these results are doubtful; see the notes after them.", "structure": {"cell": {"a": 6.374}, "sites": [["Nb", "4a", 0, 0, 0], ["Mn", "4c", 0.25, 0.25, 0.25], ["Ru", "4d", 0.75, 0.75, 0.75], ["Sn", "4b", 0.5, 0.5, 0.5]], "relaxed_in": "r²SCAN", "starting_structure": "a calculated one from the Open Quantum Materials Database"}, "values": {"magnetic_order": "antiferromagnetic", "kind_of_order_is_decided_in_this_method": true, "net_moment_μB_per_formula_unit": 0.0, "site_moments_μB": {"Mn": [3.47, -3.47], "Ru": [0.17, -0.17]}, "with_spin_orbit": {"sizes_of_spin_moments_μB": {"Mn": 3.46, "Ru": 0.17}}, "without_it_on_the_same_k_points": {"sizes_of_spin_moments_μB": {"Mn": 3.46, "Ru": 0.18}}, "list_of_orders": [{"order": "the ground state's order (spins opposed in 2/3 of the Mn–Mn pairs at 4.53 Å and none at 6.41 Å)", "energy_meV_per_magnetic_atom": -208}, {"order": "spins opposed in 2/3 of the Mn–Mn pairs at 4.53 Å and 1/3 at 6.41 Å", "energy_meV_per_magnetic_atom": -162}, {"order": "spins opposed in half of the Mn–Mn pairs at 4.53 Å and all at 6.41 Å", "energy_meV_per_magnetic_atom": -71}, {"order": "parallel spins", "energy_meV_per_magnetic_atom": 0}]}, "ground_state": {"method": "r²SCAN", "program": "dft", "energy_above_hull_meV_per_atom": 83}, "notes_on_the_results": {"notes": ["By their coarse meshes of k-points, the list's energies can be several meV off.", "Spins are opposed in 2/3 of the Mn–Mn pairs at 4.51 Å and in none at 6.37 Å. The spins form alternating (100) layers, 3.2 Å apart.", "This is the lowest state found from five collinear starts. The list's distances and energies, per Mn, are from rougher runs with fewer k-points, on the structure relaxed from parallel spins. With the two compared states relaxed and with the full k-points, this state lies 219 meV per Mn below parallel spins.", "In its magnetic order, a distortion strains the crystal by up to 0.4%, which is averaged out in the structure that is given."]}}